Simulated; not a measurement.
{"what": "Modifying a surface, as before an etch: added HF, on β-Si₃N₄(0001) with 6.0 OH and 6.0 NH per nm²", "coverage": "8 HF molecules in the cell, which is 5.3 per nm², or 8/3 for each (1×1) cell of the unreconstructed face", "series": "The coverage changes, through 1, 2, 4, 6 and 8 in the cell.", "method": "Plane-wave PAW DFT in our DFT code, with a smooth cutoff centred on 570 eV, a Γ-centred 2×2 mesh, a dipole correction, and Gaussian smearing of 0.02 eV, extrapolated to zero. Slabs and gases were relaxed in r²SCAN+rVV10. RPBE, rev-vdW-DF2 and HSE06 are single points on the r²SCAN+rVV10 structures and lattice, and of those only rev-vdW-DF2 has dispersion. The cell keeps the untreated lattice, so a modified layer can be strained. Energies have no zero-point, thermal or spin–orbit terms, and none is a barrier. Each slab's energy had a search for lower electronic states, spin-polarised ones included (a lighter one in HSE06). Each gas is the lowest of a few shapes, in each functional's own lowest spin, which needn't be the measured ground state.", "starting_surface": "H₃₆N₆₀O₉Si₄₅, over 149.9 Å². The slab was cut from the bulk crystal, with five atomic planes. Its lowest layers are held at the bulk's places, and their cut bonds are capped with H. Its top was annealed with the learned potential PET-MAD-S 1.6, and r²SCAN+rVV10 then chose among several forms. The crystal's own narrow channels run straight through the slab, to its held back. Its lowest empty level lies at its back.", "search": "Basin hopping with short anneals, on the learned potentials PET-MAD-XS and PET-MAD-S (1.6), which have no spin, tried 14,651 structures, with the added atoms on the surface, in its bonds and beneath it. From the lowest, 400 more were tried on another learned potential. The lowest structures at a neighbouring coverage (after a further search) and with other added elements were also tried here, first on a learned potential. The structure shown was missed by this coverage's own search, and found by a further search from a neighbouring coverage's lowest. The surface's own atoms could move, but none was added or lost. A structure didn't count if a molecule had come off (but for a hydride that hydrogen bonds hold), if two like added atoms had bonded, if one lay among the held atoms, or if it stood over 6 Å above the starting top. DFT calculated 24 of them and relaxed 12, with PET-MAD-S choosing the optimiser's steps. The lowest in this cell needn't be the real surface's form, nor one that it can reach.", "known_errors": "This surface's values haven't been checked against measurements. On elemental metals, r²SCAN+rVV10 overbound 14 measured adatoms by a mean 12% of their bonds (0.41 eV), and RPBE erred by 5%. Against nine measured enthalpies of reactions among main-group gases, the bare electronic energies were off by a mean 2% (0.16 eV) in r²SCAN+rVV10, 8% in RPBE, 5% in rev-vdW-DF2 and 2% in HSE06. Against four of tungsten's fluorides, which also lack spin–orbit coupling, r²SCAN+rVV10 overbound by a mean 7% (0.9 eV). Removal energies haven't been checked against measurements, and aren't etch rates. They can jump by several eV between coverages, with how well the hole heals. Of about 1,600 whose remaining atoms another calculation also reached, a fifth were over 10% lower with the rest in its lowest known form. RPBE's removal energies can be far below the others'. In one test each on Si, TiN and HfO₂, relaxing the slabs in RPBE at its own volume raised them by 1, 5 and 19% (up to 0.65 eV), which closed under a fifth of that difference. A second search, twice as hard and from another seed, ended over 0.05 eV a cell above or below the first in 3 of 78 plain overlayers, and in 33 of 76 rebuilt layers. Those 33 differed by a median 3% of the mean reaction energy (0.04 eV), and four by over 10%. On the same structures and one k-point, VASP differed from our DFT code by a mean 0.7% in both 173 reaction energies (0.01 eV) and 100 removal energies (0.03 eV). Lower structures can still have been missed. A rebuilt layer's shift of levels depends on the structure that its search ended in, which all the methods share. In 76 such layers a second search moved it by a mean 22% (0.24 eV) in r²SCAN+rVV10, and by up to 2 eV, with a change of sign. It moved 78 plain overlayers' shifts by a mean 4%, and seven of those by 0.05 to 0.5 eV.", "lowest_structure_in_r²SCAN+rVV10": "Back bonds broken in the cell: 12 (6 of them to the starting surface's bridging OH, NHₓ or F). Added atoms that lie beneath a neighbour, other than H on N, O or a halogen: 0. Atoms other than H, N, O, S and halogens that lie over 1.2 Å from the starting places that they best match: 3 Si (up to 5.7 Å; 1 lifted by over 1.5 Å, and at most 2.8). Still whole: 0 of the 8 HF. New bonds among the surface's own atoms: 2 Si–N. New bonds to the starting surface's terminal groups aren't counted, though those can take part. Formed, and still on the surface: 2 NH₃ and 1 NH₄⁺.", "reaction_energies_eV (negative is downhill)": [{"reaction": "HF(g) → HF(surface, split or whole)", "methods_on_its_sign": "they agree"}], "taking_off_an_atom": {"about": "The energy to take one atom of the surface into the gas, alone or with ligands from within 5 Å. PET-MAD-S ranked up to 12 unlike atoms that have enough within that reach, mostly with only their own and the nearest others, and DFT relaxed what the easiest of those left behind. That had no further search, so each value is an upper bound on its reaction's energy in this cell. A lone atom was taken from a modified site. Bonds and moves are net changes, since a like atom can drop into the hole. Only these products were tried.", "from_this_surface": [{"leaves_as": "SiF₄(g)", "its_unpaired_electrons_in_r²SCAN+rVV10": 0, "energy_eV": {"RPBE": 3.11, "rev-vdW-DF2": 4.37, "HSE06": 4.3}, "methods_on_the_sign": "they agree", "bonds_cut": {"Si–O": 2, "Si–F": 1}, "net_bonds_gained_by_the_rest": {"O–H": 1, "N–H": -1}, "its_ligands": "It had 3 of its 4 ligands, and took 1 from other atoms.", "atoms_tried": 1, "largest_move_of_the_rest_Å": 6.85}, {"leaves_as": "NH₃(g)", "its_unpaired_electrons_in_r²SCAN+rVV10": 0, "energy_eV": {"r²SCAN+rVV10": 0.7, "RPBE": 0.28, "rev-vdW-DF2": 0.66, "HSE06": 0.47}, "methods_on_the_sign": "they agree", "its_ligands": "It had 3 of its 3 ligands already.", "atoms_tried": 6, "largest_move_of_the_rest_Å": 2.73}]}, "the_modified_layer": {"about": "All in r²SCAN+rVV10, as means over each group. For the surface's own atoms, two numbers are the values before and after the modification. Bonds are judged by distance. A back bond joins two of the starting surface's atoms, other than H and terminal groups, and counts as broken once it's 25% longer or another atom has gone into it. ICOHP (more negative for a stronger covalent bond, and not a bond energy) and the bond order ICOBI come from our DFT code's own, still provisional projection, and compare only between bonds of the same elements. Bader's charges are left out where their basins are in doubt. Löwdin's depend on the projection, and show only trends. The starting surface already has atoms like the added ones, so which count as added, here and in the structure, goes only by matching their places, and differs from the net change. That also counts any contact that has only slipped across our limit for a bond, with hardly a move.", "added_atoms": [{"atoms": "8 F, bonded to 1 Si", "height_over_those_Å": 0.82, "Bader_charge_e": -0.88, "Löwdin_charge_e": -0.5, "F–Si": {"length_Å": 1.626, "range_Å": [1.58, 1.71], "ICOHP_eV": -8.23, "ICOBI": 0.59}}, {"atoms": "7 H, bonded to 1 N", "height_over_those_Å": 0.6, "Bader_charge_e": 0.41, "Löwdin_charge_e": 0.33, "H–N": {"length_Å": 1.022, "range_Å": [1.01, 1.08], "ICOHP_eV": -8.76, "ICOBI": 0.84}}, {"atoms": "1 H, bonded to 1 O", "height_over_those_Å": 0.3, "Bader_charge_e": 0.59, "Löwdin_charge_e": 0.43, "H–O": {"length_Å": 0.959, "ICOHP_eV": -9.03, "ICOBI": 0.8}}], "net_change_in_the_count_of_H_atoms, by_their_bonds_to_atoms_other_than_H": {"H on N": 11, "H on O": -3}, "lowest_and_highest_added_atom_over_the_starting_top_Å": [-2.12, 3.05], "mean_distance_to_the_nearest_like_added_atom_Å": {"H": 3.18, "F": 3.82}, "the_surface's_atoms": [{"atoms": "3 N, bonded to 1 H of the added atoms", "rise_Å": 0.07, "Bader_charge_e": [-2.41, -2.0], "change_of_Löwdin_charge_e": 0.08, "back_bonds_an_atom": {"before": 3.0, "kept": 2.0, "broken": 1.0}, "kept_back_bonds": {"to": "Si", "length_Å": [1.721, 1.709], "ICOHP_eV": [-8.23, -8.47], "ICOBI": [0.79, 0.813]}}, {"atoms": "2 lifted N, bonded to 1 H of the added atoms", "rise_Å": 2.62, "Bader_charge_e": [-2.01, -1.15], "change_of_Löwdin_charge_e": 0.29, "back_bonds_an_atom": {"before": 2.0, "kept": 0.0, "broken": 2.0}}, {"atoms": "1 lifted N, bonded to 2 H of the added atoms", "rise_Å": 3.62, "Bader_charge_e": [-2.01, -1.1], "change_of_Löwdin_charge_e": 0.27, "back_bonds_an_atom": {"before": 2.0, "kept": 0.0, "broken": 2.0}}, {"atoms": "1 lifted O, bonded to 1 H of the added atoms", "rise_Å": 2.74, "Bader_charge_e": [-1.46, -1.41], "change_of_Löwdin_charge_e": -0.02}, {"atoms": "5 Si, bonded to 1 F of the added atoms", "rise_Å": 0.55, "Bader_charge_e": [3.23, 3.28], "change_of_Löwdin_charge_e": 0.16, "back_bonds_an_atom": {"before": 3.6, "kept": 1.8, "broken": 1.8, "new": {"N": 0.4}}, "kept_back_bonds": {"to": "N", "length_Å": [1.735, 1.716], "ICOHP_eV": [-8.11, -8.43], "ICOBI": [0.784, 0.808]}}, {"atoms": "1 lifted Si, bonded to 3 F of the added atoms", "rise_Å": 2.8, "Bader_charge_e": [3.25, 3.38], "change_of_Löwdin_charge_e": 0.31, "back_bonds_an_atom": {"before": 3.0, "kept": 0.0, "broken": 3.0}}], "broken_back_bonds_in_the_cell": 12, "held_by_hydrogen_bonds_alone": {"NH₄⁺": 1, "NH₃": 2}}, "levels_eV": {"about": "The edges are the highest filled and lowest empty levels on the mesh, from the vacuum over the top face. The whole slab's are often states of its untreated back, so the upper half's take only levels with a third or more of their weight above about the starting slab's middle, and can jump by 1 eV or more as a level crosses that share. They are a thin slab's, which may be surface states, and aren't the bulk's ionisation energy or electron affinity.", "edges": {"r²SCAN+rVV10": {"before": {"whole_slab": [-6.61, -1.92], "upper_half": [-6.83, -1.44]}, "after": {"whole_slab": [-5.63, -0.95], "upper_half": [-5.63, -0.95]}}, "HSE06": {"before": {"whole_slab": [-7.24, -2.17], "upper_half": [-7.47, -1.27]}, "after": {"whole_slab": [-6.29, -1.21], "upper_half": [-6.29]}}}, "rise_of_the_vacuum_level_over_the_held_atoms'_potential": {"RPBE": -0.93, "HSE06": -0.95}}, "other_structures": {"others_that_r²SCAN+rVV10_relaxed_to_within_0.01_to_0.2_eV_a_cell": 3, "some_with_other_sites_or_bonds (which needn't be the next lowest)": [{"r²SCAN+rVV10_energy_above_this_one_eV_a_cell": 0.45, "added_atoms": "8 F bonded to 1 Si; 8 H bonded to 1 N. Broken bonds of the surface's own: 11. New ones: 1."}, {"r²SCAN+rVV10_energy_above_this_one_eV_a_cell": 4.36, "added_atoms": "6 F bonded to 1 Si; 6 H bonded to 1 O; 2 F bonded to 1 H; 2 H bonded to 1 F. Broken bonds of the surface's own: 0."}]}, "structure": {"about": "Relaxed in r²SCAN+rVV10, in Cartesian Å, and without its 60 deepest atoms.", "cell": [[13.158, 0.0, 0.0], [-6.579, 11.395, 0.0], [0.0, 0.0, 28.0]], "added": ["H 9.69 5.43 13.37", "H 7.04 8.86 13.31", "H 9.76 0.52 13.16", "H 6.14 7.58 12.76", "F 7.43 3.33 12.03", "F 9.70 3.73 11.92", "F 6.86 5.56 11.77", "F 2.03 6.70 11.71", "F -4.61 10.59 11.70", "H 11.31 0.41 11.44", "H 2.88 3.92 9.88", "H -3.68 7.71 9.84", "F -1.95 6.27 8.79", "F 4.56 10.04 8.78", "F 4.54 2.44 8.76", "H 10.33 1.00 8.20"], "others": ["O 8.82 5.68 13.06", "H 7.75 7.51 12.69", "N 6.97 8.15 12.59", "N 9.79 0.78 12.18", "H 9.63 1.79 12.14", "Si 8.30 4.71 11.82", "H 9.00 0.33 11.73", "H -0.16 0.52 11.67", "H 6.82 8.70 11.26", "N 12.28 0.27 11.00", "H 6.69 2.22 10.90", "O 4.25 7.46 10.81", "O -2.33 11.24 10.80", "H 5.89 10.69 10.69", "H 4.85 0.57 10.58", "Si 2.67 7.42 10.46", "Si -3.90 11.25 10.44", "H 4.84 8.12 10.40", "O 2.07 8.92 10.32", "O 2.08 1.35 10.30", "O 0.04 5.23 10.29", "O 6.57 9.14 10.28", "O 6.57 1.49 10.28", "H -0.68 5.86 10.27", "O 8.71 5.12 10.27", "H 12.41 0.91 10.19", "H 5.93 6.30 9.83", "H -0.69 10.23 9.80", "H 9.21 3.01 9.79", "H -0.50 3.09 9.65", "H 9.55 0.08 9.60", "N 2.07 3.83 9.29", "N 2.01 11.36 9.29", "N 8.64 7.61 9.29", "Si 7.67 9.01 9.08", "Si 1.11 5.24 9.06", "Si 8.10 5.99 9.06", "Si 7.66 1.39 9.05", "Si 1.48 9.76 9.05", "N -4.40 10.38 9.04", "N 2.19 6.59 9.03", "Si 1.53 2.23 9.03", "N -0.19 2.37 9.00", "N -0.21 9.89 8.97", "N 6.40 6.11 8.95", "N 8.77 2.68 8.94", "H 3.92 4.58 8.29", "H -2.73 8.42 8.27", "N -2.19 3.83 7.68", "N 4.38 0.02 7.66", "N 4.39 7.62 7.66", "Si 9.24 3.62 7.59", "N 6.79 9.04 7.57", "Si -3.92 11.20 7.57", "N 1.96 1.40 7.57", "Si 2.67 7.40 7.57", "Si 5.43 6.22 7.57", "N 1.97 8.99 7.57", "N 8.58 5.22 7.56", "Si -1.17 10.01 7.56", "N 0.22 5.23 7.56", "Si -1.15 2.44 7.56", "N 6.77 1.41 7.56", "Si -1.49 5.39 7.52", "Si 5.08 9.18 7.52", "Si 5.07 1.58 7.52", "N 11.01 1.07 7.46", "N 4.38 4.89 7.44", "N -2.21 8.68 7.44", "N 8.77 0.01 6.14", "N 2.18 3.80 6.13", "N 8.76 7.60 6.13", "N 8.75 2.81 6.11", "N -4.42 10.40 6.11", "Si 1.51 9.81 6.11", "N 2.17 6.60 6.11", "Si 7.73 8.99 6.11", "Si 8.09 6.01 6.11", "Si 7.74 1.40 6.11", "N -0.21 10.01 6.10", "Si 1.16 5.19 6.10", "Si 1.51 2.21 6.10", "N 6.37 6.21 6.10", "N -0.21 2.41 6.10", "Si 10.49 0.21 6.09", "N -1.97 6.21 6.09", "Si 3.90 4.00 6.09", "N 4.61 10.01 6.09", "Si -2.68 7.80 6.09", "N 4.60 2.41 6.09"]}, "run_times": ["r²SCAN+rVV10 relaxation of the starting surface in our DFT code, with other functionals' single points (150 atoms): 835 s on 16 vCPUs (AMD EPYC).", "r²SCAN+rVV10 relaxations of a gas in our DFT code, with other functionals' single points, 3 runs (2 to 5 atoms): 56 to 1,851 s each on 8 vCPUs (AMD EPYC).", "relaxations with the treatment undone, on the learned potential PET-MAD-S (1.6): 33 s on 16 vCPUs (Intel Xeon 6975P-C).", "HSE06 single points in our DFT code, from r²SCAN+rVV10's states, 2 runs (150 to 166 atoms): 35 to 100 s each on one H100.", "basin hopping on the learned potentials PET-MAD-XS and PET-MAD-S (1.6), 3 runs (166 atoms): 8,810 to 13,755 s each on 16 vCPUs (AMD EPYC).", "random changes to structures, with no calculation, 2 runs: 11 to 15 s each on 4 vCPUs (Intel Xeon).", "relaxations with a learned potential, and not DFT, 4 runs (166 atoms): 1 to 55 s each on one shared H100.", "r²SCAN+rVV10 relaxations of a coverage's candidates in our DFT code, with other functionals' single points, 2 runs (166 atoms): 1,623 to 2,798 s each on 16 vCPUs (AMD EPYC 9755, Intel Xeon).", "r²SCAN+rVV10 relaxations of the surfaces that products leave behind, in our DFT code, with other functionals' single points (162 atoms): 2,839 s on 16 vCPUs (AMD EPYC 9755)."]}